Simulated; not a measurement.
{"formula": "Pd2Te3", "space_group": "R-3m", "property": "plasma frequency and Fermi velocity", "method": {"name": "r²SCAN+rVV10", "program": "The DFT code and BoltzTraP2 26.3.1", "known_error": "In our tests on 28 metals, its plasma frequencies missed the measured ones by 13% in the median and were mostly too high, most of all in the magnets Fe and FeSn, at 1.7 and 2.6 times the measured."}, "notes": ["BoltzTraP2 interpolated the bands from 564 irreducible k-points. The sums over the Fermi surface are at 300 K, without spin–orbit coupling. The plasma frequency is Drude's, unscreened. All electrons are taken to have one mean free path λ, which isn't calculated. Correlations that make electrons heavier are left out."], "caution": "The crystal's structure or ground state is in some doubt; see the notes after the results.", "structure": {"cell": {"a": 3.995, "c": 25.081}, "sites": [["Pd", "6c", 0, 0, 0.3991], ["Te", "3a", 0, 0, 0], ["Te", "6c", 0, 0, 0.2138]], "relaxed_in": "r²SCAN+rVV10", "starting_structure": "a calculated one from the Alexandria database"}, "values": {"plasma_frequency_eV": 6.47, "rms_fermi_velocity_1e5_m_per_s": 8.49, "resistivity_times_mean_free_path_1e-16_ohm_m2": 10.3, "lowest_plasma_frequency_eV": 6.15, "highest_plasma_frequency_eV": 6.63, "resistivity_times_mean_free_path_along_best_axis_1e-16_ohm_m2": 9.97, "resistivity_times_mean_free_path_along_worst_axis_1e-16_ohm_m2": 11.2}, "ground_state": {"method": "r²SCAN+rVV10", "program": "dft", "energy_above_hull_meV_per_atom": 48, "magnetic_order": "none"}, "notes_on_the_results": {"notes": ["The plasma frequency is 6.63 eV in the ab plane and 6.15 along c, with a root mean square of 6.47. On their own k-mesh, these sums have 0.51 states per eV and atom at the Fermi level.", "The resistivity times λ is 9.97 × 10⁻¹⁶ Ω m² in the ab plane and 11.2 along c, with a harmonic mean of 10.3.", "The remaining notes are on the crystal's structure and ground state.", "Another structure of this formula, one from OQMD in space group P-3m1, lies 36 meV per atom below the crystal."]}, "run_times": {"this_property": ["r²SCAN+rVV10 single point with band energies (5 atoms, 400 k-points, bands at 80 k-points): 16 s on 4 vCPUs (Intel Xeon).", "r²SCAN+rVV10 single point with band energies, 4 runs (5 atoms, 400 k-points): from 5 s (bands at 264 k-points) to 8 s (bands at 320 k-points) on 16 vCPUs, summing to 26 s.", "BoltzTraP2, band interpolation and Boltzmann transport, 3 runs (5 atoms, 6 bands): from 13 s (80 irreducible k-points) to 16 s (564 irreducible k-points) on 4 vCPUs (AMD EPYC), summing to 44 s.", "Together these used 11 vCPU-minutes."]}}